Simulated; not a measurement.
{"material": "amorphous SiO₂/largely crystalline HfO₂ with an oxide layer of 50% Cs and 50% Gd", "family": "dipole layers between amorphous silica and largely crystalline hafnia", "design": {"dopant": "Gd", "codopant": "Cs", "share": 50}, "added_cations_1e14_per_cm2": {"Cs": 3.63, "Gd": 3.63}, "method": "Learned potentials made this structure. NEP89 quenched the two films, and PET-MAD relaxed them, and then, with every mass set to 25 u, melted the middle of the stack at 5000 K, held it at 3200 K for 4.5 ps, cooled it to 1400 K in 9 ps and then to 100 K, and relaxed it. r²SCAN in VASP at 420 eV (PAW, Γ point, dipole correction) then relaxed it for up to 12 steps, towards 0.12 eV/Å. Atoms tagged 0 stayed where the potentials put them, and those tagged 2 moved as one body. A threshold shift is the vacuum step of a blank, which is the same stack with a layer of HfO₂, less this stack's. The learned potential is poor for open 4f shells, so it melted Y in place of Gd, and only the DFT relaxation tells the two apart. There Gd is trivalent, with its 4f electrons held in the core, so their levels are left out of the gap. Our DFT code has no PAW file of Eu, Gd or Yb with 4f in the core, so VASP calculated these cells. The undoped ones are our DFT code's.", "check_against_measurements": "This method missed its check: for six elements, differences between mean shifts were 0.32 V off, where 0.25 was allowed and predicting no change gives 0.44. That supports a large change's direction, and not its size. The other quantities are unchecked. No measured shift was compared for Cs. Measured with Gd alone, in other stacks: about −0.35 V from a cap of unknown dose, though +0.11 V without the gate's silicon overlayer (Caraveo-Frescas et al., Applied Physics Letters, 2012).", "limits": "There is no silicon channel, gate metal or fixed charge, and the layer was put at the interface by hand. The potentials have no explicit long-range electrostatics. PET-MAD's energies favour large dipoles more than r²SCAN's do, so it probably exaggerates differences between layers. The slab's free faces can set its gap. The melt's height is fixed by an assumed volume for each oxide, which the added thickness mostly repeats.", "note": "This is one small glass. Its step scatters from glass to glass by 0.6 to 1.2 V, depending on the layer, so only the mean of many is a prediction. A state's shares are of its weight inside VASP's PAW spheres, and another division would give other shares.", "zero_of_the_shifts": "The blank only adds HfO₂ to HfO₂, which should shift nothing, yet its vacuum step lies 0.26 ± 0.05 V from that of the stack with no layer, for an unknown cause. So the zero of these shifts is unsure by about that much, and those from the blank were mostly more negative than the measured ones.", "threshold_shift_of_all_cells_V": {"mean": -1.103, "standard_error": 0.09, "cells": 126, "mean_from_the_stack_with_no_layer": -0.842}, "r2SCAN": {"vacuum_step_hafnia_less_silica_eV": -1.573, "slab_gap_eV": 3.378, "highest_filled_state_shares": {"O": 0.96, "Si": 0.01, "Hf": 0.0, "Gd": 0.02, "Cs": 0.0}, "lowest_empty_state_shares": {"O": 0.14, "Si": 0.0, "Hf": 0.86, "Gd": 0.0, "Cs": 0.0}, "threshold_shift_V": -0.204, "largest_force_left_eV_per_angstrom": 0.071, "dopants": {"Cs": {"effective_coordination_number": 7.84, "oxygen_bond_angstrom": 3.285, "share_of_its_oxygens_on_Si": 0.74, "share_of_its_oxygens_on_Hf": 0.32}, "Gd": {"effective_coordination_number": 4.57, "oxygen_bond_angstrom": 2.254, "share_of_its_oxygens_on_Si": 0.78, "share_of_its_oxygens_on_Hf": 0.33}}, "Si_O_Si_bridges": 41, "oxygens_on_one_Si": 14, "O_O_bonds": 0}, "structure_from_the_learned_potentials": {"cell_angstrom": [10.5, 10.5, 31.0], "elements": "O O Si O Si Si Si O O O O Si O O O O O O O Si O Si O Si O Si Si O O Si O Si O O O O O Si O O Si O Si Si O O Si O O O O Si Si O O O Si O Si O O O O O O O O Si O Si Si O O O O O Hf O O Hf Hf Hf O O Hf O O O O O Hf O O Hf Hf Hf Hf O O O O O Hf O Hf O O O Hf O O O O O O O Hf Hf Hf Hf Hf O Hf Hf O O O O O O Hf O O Hf O O O Hf O O Hf O O O Gd Gd Cs O O Gd Gd O Cs O O O O O Cs Cs", "tags": "1010111001001001011010101001001001000011101110100000010011100111011000101121211111112112222112121211112112212112222211111121211111112111122111111111111111111111", "positions_angstrom": [[3.608, 1.319, 10.33], [4.858, 1.587, 7.96], [4.812, 6.569, 9.817], [4.294, 5.002, 7.038], [9.374, 10.359, 13.901], [3.23, 2.036, 11.746], [4.722, 9.558, 16.537], [9.667, 4.363, 6.443], [8.791, 8.791, 8.586], [6.268, 7.13, 13.792], [9.619, 6.216, 8.106], [8.195, 3.984, 7.064], [3.744, 5.521, 10.357], [8.882, 0.385, 5.492], [7.023, 5.058, 6.707], [10.445, 3.979, 10.404], [2.601, 3.229, 6.227], [6.878, 0.925, 11.89], [8.29, 2.84, 11.11], [2.325, 1.642, 6.328], [1.55, 7.266, 14.527], [7.65, 1.052, 6.337], [5.583, 7.129, 11.06], [9.894, 7.629, 8.842], [9.435, 7.357, 15.321], [5.708, 5.776, 7.295], [1.197, 8.036, 6.567], [0.034, 3.534, 13.237], [0.794, 8.129, 8.164], [0.125, 5.529, 7.012], [7.856, 7.898, 11.877], [8.999, 10.402, 8.592], [2.305, 1.253, 7.931], [1.792, 4.979, 11.884], [0.942, 1.291, 5.585], [7.701, 0.554, 7.889], [5.988, 5.991, 8.883], [3.509, 1.893, 8.837], [5.388, 9.206, 12.377], [9.93, 6.542, 12.864], [3.406, 4.994, 11.851], [0.524, 9.231, 5.714], [0.003, 7.512, 14.106], [6.249, 7.888, 12.329], [1.614, 2.355, 11.681], [8.339, 3.732, 8.66], [0.732, 3.776, 11.82], [3.242, 3.494, 8.847], [4.696, 9.592, 7.403], [5.389, 7.23, 6.634], [7.774, 2.646, 6.284], [4.857, 0.524, 6.702], [4.173, 8.086, 7.311], [8.383, 5.459, 10.897], [3.883, 7.493, 8.805], [3.593, 0.827, 5.719], [8.834, 4.041, 10.197], [3.915, 0.391, 16.955], [9.026, 6.836, 11.553], [1.544, 5.079, 7.672], [6.196, 0.616, 5.804], [9.423, 0.845, 12.576], [3.931, 5.967, 12.96], [10.058, 7.437, 10.427], [0.556, 6.672, 5.946], [9.022, 0.485, 10.087], [3.983, 3.454, 11.967], [10.387, 0.167, 6.071], [2.803, 8.039, 6.45], [2.924, 4.26, 7.442], [8.338, 1.224, 11.397], [10.269, 0.291, 7.682], [4.989, 2.79, 22.2], [8.491, 1.054, 22.675], [6.058, 4.508, 23.685], [7.871, 9.999, 14.379], [1.783, 6.254, 24.662], [4.99, 6.23, 22.244], [2.124, 2.354, 18.941], [1.577, 6.356, 20.884], [6.574, 6.418, 18.835], [3.617, 1.052, 18.848], [6.268, 9.618, 17.144], [8.45, 7.985, 22.693], [9.468, 1.006, 24.439], [7.421, 2.703, 21.003], [2.617, 9.741, 19.138], [6.057, 1.008, 23.692], [8.254, 2.755, 24.786], [3.113, 8.006, 24.623], [6.946, 6.26, 23.067], [4.944, 9.245, 14.988], [10.07, 3.005, 20.393], [1.784, 9.752, 24.665], [4.064, 7.998, 22.801], [6.947, 2.757, 23.067], [1.644, 2.645, 20.825], [8.252, 6.25, 24.782], [7.462, 4.408, 18.988], [5.568, 8.279, 19.494], [10.085, 9.769, 20.009], [8.147, 8.052, 18.961], [9.47, 4.506, 24.427], [2.482, 4.507, 21.04], [6.602, 2.468, 19.129], [3.109, 1.004, 24.613], [0.032, 2.748, 23.723], [0.563, 8.049, 21.481], [6.947, 9.758, 23.07], [8.452, 4.476, 22.655], [2.539, 6.285, 22.83], [8.252, 9.752, 24.792], [0.031, 6.253, 23.726], [0.031, 9.752, 23.735], [6.056, 8.008, 23.694], [0.744, 4.501, 25.499], [3.962, 4.512, 22.757], [4.058, 1.013, 22.788], [6.866, 9.697, 19.092], [8.695, 4.52, 20.627], [4.204, 3.134, 16.081], [10.065, 5.98, 20.406], [9.469, 8.006, 24.435], [9.13, 7.982, 20.742], [3.111, 4.508, 24.611], [4.687, 5.945, 18.973], [4.102, 5.052, 15.822], [2.547, 9.752, 22.793], [8.054, 1.103, 18.898], [4.917, 2.727, 18.052], [3.66, 7.626, 18.939], [5.026, 9.755, 22.255], [0.743, 1.006, 25.509], [9.187, 0.994, 20.733], [7.511, 6.292, 20.978], [6.728, 6.642, 16.956], [1.875, 6.711, 18.982], [1.782, 2.753, 24.66], [0.742, 8.0, 25.507], [7.708, 9.786, 21.052], [1.603, 9.739, 20.902], [3.105, 1.056, 20.929], [0.603, 0.967, 21.458], [2.54, 2.719, 22.814], [1.248, 1.861, 14.04], [5.669, 0.459, 13.588], [2.421, 8.778, 11.472], [3.081, 7.927, 20.95], [10.302, 9.045, 13.494], [3.881, 6.908, 14.822], [7.352, 8.064, 15.459], [2.368, 2.668, 15.61], [0.772, 4.915, 16.8], [5.463, 2.307, 14.891], [5.54, 0.755, 19.602], [3.366, 1.041, 12.989], [10.269, 0.658, 14.989], [3.866, 8.231, 17.015], [0.534, 9.302, 17.086], [7.469, 4.232, 13.852]]}, "structure_after_r2SCAN": {"cell_angstrom": [10.5, 10.5, 31.0], "elements": "O O Si O Si Si Si O O O O Si O O O O O O O Si O Si O Si O Si Si O O Si O Si O O O O O Si O O Si O Si Si O O Si O O O O Si Si O O O Si O Si O O O O O O O O Si O Si Si O O O O O Hf O O Hf Hf Hf O O Hf O O O O O Hf O O Hf Hf Hf Hf O O O O O Hf O Hf O O O Hf O O O O O O O Hf Hf Hf Hf Hf O Hf Hf O O O O O O Hf O O Hf O O O Hf O O Hf O O O Gd Gd Cs O O Gd Gd O Cs O O O O O Cs Cs", "tags": "1010111001001001011010101001001001000011101110100000010011100111011000101121211111112112222112121211112112212112222211111121211111112111122111111111111111111111", "positions_angstrom": [[3.606, 1.313, 10.33], [4.858, 1.587, 7.96], [4.796, 6.549, 9.816], [4.294, 5.002, 7.038], [9.25, 10.311, 13.949], [3.205, 2.008, 11.75], [4.516, 9.47, 16.67], [9.667, 4.363, 6.443], [8.791, 8.791, 8.586], [6.204, 7.034, 13.838], [9.619, 6.216, 8.106], [8.195, 3.984, 7.064], [3.716, 5.505, 10.347], [8.882, 0.385, 5.492], [7.023, 5.058, 6.707], [10.392, 3.891, 10.411], [2.601, 3.229, 6.227], [6.79, 0.875, 11.918], [8.198, 2.789, 11.102], [2.325, 1.642, 6.328], [1.402, 7.212, 14.596], [7.65, 1.052, 6.337], [5.538, 7.085, 11.086], [9.894, 7.629, 8.842], [9.281, 7.287, 15.348], [5.708, 5.776, 7.295], [1.197, 8.036, 6.567], [-0.012, 3.474, 13.231], [0.794, 8.129, 8.164], [0.125, 5.529, 7.012], [7.789, 7.831, 11.914], [8.999, 10.402, 8.592], [2.305, 1.253, 7.931], [1.737, 4.936, 11.846], [0.942, 1.291, 5.585], [7.701, 0.554, 7.889], [5.988, 5.991, 8.883], [3.509, 1.893, 8.837], [5.312, 9.115, 12.478], [9.868, 6.497, 12.876], [3.348, 4.977, 11.835], [0.524, 9.231, 5.714], [-0.137, 7.457, 14.146], [6.187, 7.805, 12.383], [1.59, 2.314, 11.672], [8.339, 3.732, 8.66], [0.692, 3.72, 11.818], [3.242, 3.494, 8.847], [4.696, 9.592, 7.403], [5.389, 7.23, 6.634], [7.774, 2.646, 6.284], [4.857, 0.524, 6.702], [4.173, 8.086, 7.311], [8.354, 5.412, 10.906], [3.883, 7.493, 8.805], [3.593, 0.827, 5.719], [8.788, 3.988, 10.208], [3.694, 0.292, 17.109], [8.975, 6.797, 11.556], [1.544, 5.079, 7.672], [6.196, 0.616, 5.804], [9.306, 0.789, 12.619], [3.834, 5.96, 12.96], [10.006, 7.421, 10.437], [0.556, 6.672, 5.946], [8.987, 0.459, 10.106], [3.938, 3.442, 11.972], [10.387, 0.167, 6.071], [2.803, 8.039, 6.45], [2.924, 4.26, 7.442], [8.252, 1.173, 11.405], [10.269, 0.291, 7.682], [4.649, 2.718, 22.351], [8.158, 0.994, 22.807], [5.716, 4.434, 23.809], [7.751, 9.946, 14.445], [1.441, 6.18, 24.786], [4.651, 6.155, 22.395], [1.821, 2.264, 19.078], [1.269, 6.282, 21.005], [6.294, 6.355, 18.969], [3.327, 0.975, 18.98], [6.052, 9.542, 17.299], [8.116, 7.904, 22.829], [9.126, 0.932, 24.563], [7.078, 2.651, 21.142], [2.326, 9.673, 19.285], [5.714, 0.934, 23.816], [7.912, 2.682, 24.91], [2.771, 7.932, 24.747], [6.604, 6.186, 23.19], [4.78, 9.158, 15.117], [9.752, 2.932, 20.577], [1.442, 9.678, 24.789], [3.728, 7.924, 22.939], [6.605, 2.683, 23.191], [1.333, 2.567, 20.95], [7.91, 6.176, 24.906], [7.162, 4.339, 19.142], [5.265, 8.227, 19.623], [9.777, 9.694, 20.178], [7.85, 7.985, 19.139], [9.128, 4.432, 24.55], [2.158, 4.43, 21.18], [6.311, 2.394, 19.261], [2.767, 0.93, 24.736], [-0.31, 2.674, 23.847], [0.263, 7.975, 21.611], [6.605, 9.684, 23.194], [8.113, 4.398, 22.797], [2.204, 6.21, 22.966], [7.91, 9.678, 24.916], [-0.311, 6.179, 23.85], [-0.312, 9.678, 23.859], [5.714, 7.934, 23.817], [0.402, 4.427, 25.623], [3.62, 4.438, 22.897], [3.724, 0.939, 22.925], [6.577, 9.627, 19.254], [8.376, 4.446, 20.778], [4.053, 3.071, 16.199], [9.753, 5.901, 20.592], [9.127, 7.932, 24.559], [8.833, 7.902, 20.902], [2.769, 4.434, 24.735], [4.407, 5.894, 19.08], [3.917, 4.971, 15.874], [2.213, 9.678, 22.925], [7.767, 1.03, 19.068], [4.637, 2.66, 18.186], [3.376, 7.562, 19.075], [4.691, 9.68, 22.398], [0.401, 0.932, 25.632], [8.891, 0.925, 20.885], [7.184, 6.205, 21.123], [6.522, 6.57, 17.102], [1.594, 6.632, 19.116], [1.44, 2.679, 24.784], [0.4, 7.926, 25.631], [7.396, 9.715, 21.209], [1.293, 9.665, 21.036], [2.805, 0.992, 21.059], [0.303, 0.893, 21.59], [2.206, 2.643, 22.951], [1.172, 1.769, 14.056], [5.591, 0.4, 13.676], [2.383, 8.746, 11.431], [2.778, 7.843, 21.083], [10.176, 8.996, 13.549], [3.699, 6.848, 14.878], [7.18, 7.981, 15.566], [2.246, 2.572, 15.681], [0.607, 4.854, 16.802], [5.348, 2.241, 15.061], [5.247, 0.691, 19.729], [3.34, 1.009, 12.991], [10.138, 0.61, 15.044], [3.647, 8.153, 17.156], [0.285, 9.267, 17.185], [7.264, 4.148, 13.771]]}, "run_times": ["melt and quench of 2 cells with the learned potential PET-MAD, 64 runs (160 atoms): 2,176 to 5,678 s each on 4 vCPUs (AMD EPYC, Intel Xeon).", "r²SCAN relaxation in VASP, 126 runs (160 atoms): 1,190 to 7,216 s each on 16 vCPUs (AMD EPYC, Intel Xeon).", "HSE06 single point in VASP, 4 runs (160 atoms): 1,273 to 1,780 s each on 16 vCPUs (AMD EPYC, Intel Xeon)."]}